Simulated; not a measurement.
{"formula": "W3CrP8", "space_group": "Cm", "property": "orbital make-up of the electronic states", "method": {"name": "r²SCAN, with Löwdin's projections of the states", "program": "our DFT code", "known_error": "In our tests on 61 crystals, our DFT code and VASP agreed within 0.05 eV on a centre and 1 point on a share nine times in ten, but another choice of orbitals often changes a share by 10 to 60% of itself, and typically moves a centre by 0.1 eV, or by 0.3 for an early metal's d and 0.7 for a metal's p."}, "notes": ["Our DFT code projects the states on free atoms' orbitals, made orthogonal by Löwdin's method, and our own script averages over energy, so counts and shares are approximate.", "A shell's centre is the mean energy of the middle 80% of its filled states, over all its element's atoms, and its marks are the means around their 10% and 90% points. Its count includes its share of the bonds, so a formally empty shell has one too.", "Energies are from the Fermi level, and states are counted down to −17 eV. A shell may have gaps between its marks, so its centre is a mean and needn't be a level. Weight in a distant band can pull a mark far out, and the centre too.", "Densities of states are of both spins, and are converged to about 5%, except beside narrow peaks and in dips. Those at the Fermi level are averaged over about 0.1 eV, so beside a steep edge they take in its tail.", "The rest of the states lies in shells that aren't named, such as most elements' outer s, or in no orbital, as between the atoms. Most metals' empty p shells aren't projected on, so their neighbours' counts and shares take in part of that weight.", "These states are calculated without spin–orbit coupling, which would split W 5d.", "The remaining notes are on the crystal's structure and ground state.", "r²SCAN puts the magnetic metals Cr, Fe and Co too low in energy beside many of their compounds, so one that has been made can seem unstable, most of all where that element is among its competing phases.", "r²SCAN can give a metal moments that are too large, or that the real one lacks, and can choose the wrong order."], "structure": {"cell": {"a": 8.449, "b": 3.195, "c": 12.877, "beta": 95.36}, "sites": [["W", "2a", 0, 0, 0], ["W", "2a", 0.1071, 0, 0.7889], ["W", "2a", 0.4953, 0, 0.4899], ["Cr", "2a", 0.612, 0, 0.2897], ["P", "2a", 0.1781, 0, 0.1642], ["P", "2a", 0.1998, 0, 0.4347], ["P", "2a", 0.4033, 0, 0.8443], ["P", "2a", 0.4328, 0, 0.1366], ["P", "2a", 0.6756, 0, 0.6536], ["P", "2a", 0.704, 0, 0.9467], ["P", "2a", 0.9067, 0, 0.3428], ["P", "2a", 0.9266, 0, 0.6275]], "relaxed_in": "r²SCAN", "starting_structure": "a calculated one from the Materials Project"}, "values": {"filled_shells": {"W 5d": {"electrons_per_atom": 5.2, "centre_eV": -3.88, "lower_mark_eV": -9.1, "upper_mark_eV": -1.0}, "Cr 3d": {"electrons_per_atom": 5.3, "centre_eV": -2.61, "lower_mark_eV": -6.6, "upper_mark_eV": -0.6}, "P 3p": {"electrons_per_atom": 3.4, "centre_eV": -4.85, "lower_mark_eV": -9.6, "upper_mark_eV": -2.1}}, "states_at_the_fermi_level_per_eV_per_atom": 0.18, "mean_states_per_eV_per_atom_in_ranges_from_the_fermi_level": {"−1.5 to 0 eV": 0.28, "−0.3 to 0 eV": 0.25, "0 to 0.3 eV": 0.26, "0 to 1.5 eV": 0.38}, "shares_at_the_fermi_level_percent": {"W 5d": 41, "P 3p": 28, "Cr 3d": 22, "the rest": 10}, "states_at_the_fermi_level_per_eV_per_atom_of_its_element": {"W 5d": 0.29, "Cr 3d": 0.46, "P 3p": 0.075}}, "ground_state": {"method": "r²SCAN", "program": "our DFT code", "energy_above_hull_meV_per_atom": 52, "magnetic_order": "antiferromagnetic"}, "notes_on_the_results": {"notes": ["Within 1.5 eV of the Fermi level the density of states, per eV and atom and averaged over about 0.1 eV, is highest (0.56) at the upper end of that range. Within 1.5 eV of the Fermi level it is lowest (0.16) at −0.05 eV."]}, "run_times": {"this_property": ["Our DFT code, r²SCAN single point with density of states (24 atoms, 165 k-points, 840-point k-mesh for the density of states, spin-polarised): 3.0 min on 16 vCPUs (AMD EPYC)."]}}